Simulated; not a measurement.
{"formula": "HfTi2Zn3", "space_group": "P-3m1", "property": "plasma frequency and Fermi velocity", "method": {"name": "r²SCAN", "program": "The DFT code and BoltzTraP2 26.3.1", "known_error": "In our tests on 28 metals, its plasma frequencies missed the measured ones by 13% in the median and were mostly too high, most of all in the magnets Fe and FeSn, at 1.7 and 2.6 times the measured."}, "notes": ["BoltzTraP2 interpolated the bands from 4446 irreducible k-points. The sums over the Fermi surface are at 300 K, without spin–orbit coupling. The plasma frequency is Drude's, unscreened. All electrons are taken to have one mean free path λ, which isn't calculated. Correlations that make electrons heavier are left out."], "values": {"plasma_frequency_eV": 2.04, "rms_fermi_velocity_1e5_m_per_s": 3.33, "resistivity_times_mean_free_path_1e-16_ohm_m2": 40.8, "lowest_plasma_frequency_eV": 2.03, "highest_plasma_frequency_eV": 2.06, "resistivity_times_mean_free_path_along_best_axis_1e-16_ohm_m2": 40.7, "resistivity_times_mean_free_path_along_worst_axis_1e-16_ohm_m2": 40.8}, "structure": {"cell": {"a": 4.492, "c": 5.517}, "sites": [["Hf", "1a", 0, 0, 0], ["Ti", "2d", "1/3", "2/3", 0.3381], ["Zn", "1b", 0, 0, 0.5], ["Zn", "2d", "1/3", "2/3", 0.827]], "relaxed_in": "r²SCAN", "starting_structure": "a calculated one from the Alexandria database"}, "ground_state": {"method": "r²SCAN", "program": "dft", "energy_above_hull_meV_per_atom": 37, "magnetic_order": "none"}, "notes_on_the_results": {"notes": ["The plasma frequency is 2.03 eV in the ab plane and 2.06 along c, with a root mean square of 2.04. On their own k-mesh, these sums have 0.23 states per eV and atom at the Fermi level.", "The resistivity times λ is 40.8 × 10⁻¹⁶ Ω m² in the ab plane and 40.7 along c, with a harmonic mean of 40.8."]}, "run_times": {"this_property": ["r²SCAN single point with band energies, 6 runs (6 atoms, 525 k-points): from 15 s (bands at 101 k-points) to 40 s (bands at 320 k-points) on 4 vCPUs (Intel Xeon), summing to 2.9 min.", "r²SCAN single point with band energies, 4 runs (6 atoms, 525 k-points): from 12 s (bands at 606 k-points) to 50 s (bands at 1,661 k-points) on 16 vCPUs (Intel Xeon), summing to 1.9 min.", "BoltzTraP2, band interpolation and Boltzmann transport, 4 runs (6 atoms, 6 bands): from 4 s (101 irreducible k-points) to 17 s (1,661 irreducible k-points) on 4 vCPUs (AMD EPYC), summing to 30 s.", "BoltzTraP2, band interpolation and Boltzmann transport (6 atoms, 6 bands, 4,446 irreducible k-points): 71 s on 32 vCPUs (Intel Xeon).", "Together these used 82 vCPU-minutes."]}}